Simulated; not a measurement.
{"formula": "C16H14FeN6S4", "space_group": "P-1", "property": "surface energy and band edges", "of": {"face": "(0 1 1)", "termination": "S, with C at 1.08 Å, H at 1.25 Å, HS at 1.49 Å, H at 1.71 Å, N at 1.87 Å, C at 1.96 Å, C2H at 2.08 Å, H at 2.19 Å, N at 2.51 Å and C4H at 2.77 Å beneath it as cut"}, "method": {"name": "r²SCAN+rVV10 on a slab, with HSE06 for the band edges that are marked so", "program": "dft", "known_error": "Magnets with a gap are untested, and on ten faces of other crystals ionisation energies were on average 0.8 eV too low in r²SCAN and 0.4 eV off in HSE06, and up to 1.7 and 1.1 too low."}, "notes": ["The slab was started in the crystal's magnetic order, and no other was tried at the face.", "The band edges are the crystal's own, and leave out the face's states in the gap.", "Layers, chains or molecules can stay where the learned potential left them, with forces under the limit, so the outer atoms' moves are unsure.", "The moments are sizes, for each element's outermost atoms, however deep those lie. Each is within a sphere whose radius is about 0.4 of its atom's shortest bond, so a change in that bond at the face changes the value by that alone.", "The cut isn't flat, but goes round some atoms.", "The cut breaks no bond between nearest neighbours.", "The slab's atoms weren't shaken in DFT, so any distortion that orders the orbitals at the face may have been missed. In our tests with a U on six faces whose ions have a choice of orbitals, shaking lowered two surface energies, by 12 and 23%.", "The slab is bare and stoichiometric. A learned potential (PET-OMat) chose its cut and starting positions, from which r²SCAN+rVV10 relaxed it, with its middle held. A reconstruction may have been missed.", "The remaining notes are on the crystal's structure and ground state.", "Without a U, the gap in r²SCAN+rVV10 of a compound with moments on an open d shell can be several times too narrow.", "r²SCAN+rVV10 can choose the wrong magnetic order, or give one to a crystal that really has none."], "caution": "Some of these results are doubtful; see the notes after them.", "structure": {"cell": {"a": 5.664, "b": 9.022, "c": 10.509, "alpha": 105.32, "beta": 102.64, "gamma": 102.81}, "sites": [["Fe", "1a", 0, 0, 0], ["C", "2i", 0.0233, 0.4214, 0.7926], ["C", "2i", 0.039, 0.9062, 0.7002], ["C", "2i", 0.1047, 0.4932, 0.2724], ["C", "2i", 0.3438, 0.801, 0.2887], ["C", "2i", 0.3608, 0.5633, 0.3479], ["C", "2i", 0.4153, 0.81, 0.9802], ["C", "2i", 0.4797, 0.7197, 0.3545], ["C", "2i", 0.498, 0.5243, 0.5761], ["N", "2i", 0.0426, 0.0403, 0.2093], ["N", "2i", 0.0988, 0.7288, 0.2178], ["N", "2i", 0.2527, 0.8648, 0.0012], ["H", "2i", 0.0036, 0.7935, 0.1709], ["H", "2i", 0.0052, 0.3722, 0.2639], ["H", "2i", 0.2211, 0.468, 0.8531], ["H", "2i", 0.3009, 0.4938, 0.5776], ["H", "2i", 0.3222, 0.2208, 0.5875], ["H", "2i", 0.4217, 0.9227, 0.2907], ["H", "2i", 0.4176, 0.3459, 0.3741], ["S", "2i", 0.1503, 0.8308, 0.5779], ["S", "2i", 0.359, 0.2668, 0.0504]], "relaxed_in": "r²SCAN+rVV10", "starting_structure": "a measured one from the Crystallography Open Database", "slab": {"atoms": 123, "thickness_A": 16.4, "surface_cell": {"a": 5.66, "b": 15.55, "gamma": 88.9}}}, "values": {"surface_energy_J_per_m2": 0.2, "ionisation_energy_eV": 4.47, "electron_affinity_eV": 3.87, "ionisation_energy_hse06_eV": 5.8, "electron_affinity_hse06_eV": 3.51, "gap_at_face_eV": 0.19, "filled_surface_states_above_valence_top_eV": 0.23, "empty_surface_states_below_conduction_bottom_eV": 0.16, "tensile_surface_stress_averaged_over_directions_N_per_m": 0.1, "outer_atoms_move_out_from_slab_middle_A": {"S": -0.19}, "moment_within_spheres_of_topmost_atoms_μB": {"Fe": 3.38}, "their_moment_within_spheres_in_the_crystal_μB": {"Fe": 3.36}}, "ground_state": {"method": "r²SCAN+rVV10", "program": "dft", "energy_above_hull_meV_per_atom": 221, "magnetic_order": "ferromagnetic", "kind_of_order_is_decided_in_this_method": false}, "notes_on_the_results": {"notes": ["Relaxing moves S atoms by up to 1.5 Å, so the values are of a face that has rearranged, and may no longer end as it was cut.", "The remaining notes are on the crystal's structure and ground state.", "The magnetic order is undecided, since the lowest states are too close to rank with confidence."]}, "run_times": {"this_property": ["The learned potential PET-OMat, first guess at the structure, which DFT may not use (41 atoms): 33 s on 4 vCPUs (AMD EPYC).", "The learned potential PET-OMat, screening and relaxations of candidate slabs, 6 runs: from 8 s (at most 96 atoms) to 17 min (at most 200 atoms, 10 faces) on 16 vCPUs, summing to 39 min.", "r²SCAN+rVV10 relaxation in a fixed cell, 8 runs (spin-polarised, cell with vacuum): from 2.9 min (82 atoms, 28 k-points, 7 steps) to 14 min (123 atoms, 28 k-points, 18 steps) on 16 vCPUs (AMD EPYC), summing to 45 min.", "r²SCAN+rVV10 single point, 17 runs (spin-polarised): from 23 s (41 atoms, 70 k-points) to 7.5 min (123 atoms, 60 k-points, cell with vacuum) on 16 vCPUs, summing to 39 min.", "r²SCAN+rVV10 single point with band energies, 5 runs (spin-polarised): from 16 s (41 atoms, 16 k-points, bands at 1 k-point) to 7.3 min (123 atoms, 50 k-points, bands at 22 k-points, cell with vacuum) on 16 vCPUs (AMD EPYC), summing to 17 min.", "HSE06 single point with band energies (41 atoms, 16 k-points, bands at 4 k-points, spin-polarised): 83 s on 16 vCPUs (AMD EPYC).", "HSE06 single point, 3 runs (spin-polarised, cell with vacuum): from 7.0 min to 16 min (both of those: 82 atoms, 8 k-points) on 16 vCPUs (AMD EPYC), summing to 32 min.", "Together these used 46 vCPU-hours.", "These runs were for 4 cuts of its faces together."]}}